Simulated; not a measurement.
{"formula": "NdPuZn2Sb2O2", "space_group": "P4mm", "property": "magnetic ground state among collinear orders", "method": {"name": "r²SCAN", "program": "our DFT code", "known_error": "On compounds of Ce, Yb and the actinides in our tests, it told rightly whether a magnet has a net moment or is an antiferromagnet in 29 of 41, and gave moments to 30 of 43 that have no magnetic order."}, "notes": ["The moments are spins alone, and a site's is that within a sphere whose radius is about 0.4 of its atom's shortest bond.", "The values with spin–orbit coupling rest on a further run, with no atom moved and the spins started along c. All the others leave it out. That run, and the one without it on the same k-points, are VASP's in r²SCAN, since our DFT code can't add it with our PAW files that hold 4f electrons in the core. VASP's hold them there too. A small change in an actinide's spin doesn't show that the coupling matters little.", "Nd is calculated as trivalent, with its 4f electrons held in the core, so their moment and levels are left out. Its PAW file is pslibrary's, regenerated with an added f projector that was set by agreement with VASP.", "A partly filled 5f shell has several states in r²SCAN, and a calculation can end in one that is up to 0.1 eV per atom above the lowest, with another gap and another ranking of the magnetic orders.", "The moments on plutonium are the spins alone, without the orbital moment, which opposes the spin and is usually as large or larger. The real moments on plutonium, and their order, may be quite different, or they may vanish. With five 5f electrons plutonium's real moment is about 1 μB at most, and with six it is zero, so a larger spin here doesn't mean a larger real moment.", "r²SCAN puts the filled 5f levels of plutonium too high and the empty ones too low, so the real gap may be much wider than r²SCAN's. Spin–orbit coupling, which is left out, splits the 5f bands of plutonium, and may change the band gap markedly."], "caution": "Some of these results are doubtful; see the notes after them.", "values": {"magnetic_order_without_4f_moments": "antiferromagnetic", "kind_of_order_is_decided_in_this_method": true, "net_moment_without_4f_moments_μB_per_formula_unit": 0.0, "site_moments_without_4f_moments_μB": {"Pu": [4.36, -4.36]}, "with_spin_orbit": {"sizes_of_spin_moments_without_4f_moments_μB": {"Pu": 4.24}}, "without_it_on_the_same_k_points": {"sizes_of_spin_moments_without_4f_moments_μB": {"Pu": 4.33}}, "list_of_orders": [{"order": "the ground state's order (spins opposed in all of the Pu–Pu pairs at 4.16 Å and all at 9.53 Å)", "energy_meV_per_magnetic_atom": -4.1}, {"order": "spins opposed in all of the Pu–Pu pairs at 4.16 Å and none at 9.53 Å", "energy_meV_per_magnetic_atom": -3.9}, {"order": "spins opposed in half of the Pu–Pu pairs at 4.16 Å and all at 9.53 Å", "energy_meV_per_magnetic_atom": -3.1}, {"order": "spins opposed in half of the Pu–Pu pairs at 4.16 Å and none at 9.53 Å", "energy_meV_per_magnetic_atom": -2.8}, {"order": "parallel spins", "energy_meV_per_magnetic_atom": 0}]}, "structure": {"cell": {"a": 4.163, "c": 9.534}, "sites": [["Nd", "1a", 0, 0, 0], ["Pu", "1b", 0.5, 0.5, 0.2345], ["Zn", "2c", 0.5, 0, 0.6203], ["Sb", "1a", 0, 0, 0.4404], ["Sb", "1b", 0.5, 0.5, 0.805], ["O", "2c", 0.5, 0, 0.1223]], "relaxed_in": "r²SCAN", "starting_structure": "a calculated one from the Open Quantum Materials Database"}, "ground_state": {"method": "r²SCAN", "program": "our DFT code", "energy_above_hull_meV_per_atom": 7}, "notes_on_the_results": {"notes": ["By their coarse meshes of k-points, the list's energies can be several meV off.", "Spins are opposed in all of the Pu–Pu pairs at 4.16 Å and in none at 5.89 Å. The spins form alternating (111) layers, 2.8 Å apart.", "This is the lowest state found from six collinear starts. The list's distances and energies, per Pu, are from rougher runs with fewer k-points, on the structure relaxed from parallel spins. With the full k-points, and relaxed only where that promised a gain, this state lies 4.0 meV per Pu below parallel spins. Relaxing this order promised next to no gain, so its structure is the one to which the parallel start relaxed. The list leaves out further states, from +0.7 up.", "A further run in VASP shows that spin–orbit coupling may open, close or invert a gap in the ground state."]}}